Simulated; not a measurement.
{"formula": "NiF2", "space_group": "P4_2/mnm", "property": "sound speeds, the Debye temperature, and rough estimates of the thermal conductivity", "method": {"name": "Christoffel's equation for sound, starting from the crystal as relaxed in vdW-DF2", "program": "VASP 6.6.1", "run_in": "vdW-DF2", "by_quantity": ["Debye temperature, longitudinal speed of sound, transverse speed of sound: vdW-DF2, from the elastic constants"], "in_general": "The elastic constants, from strained cells in the ground state's own method, give the speeds and the Debye temperature. Cahill's model gives the conductivity of a glass, and Slack's formula a rough one for the crystal, with no scattering calculated and the anharmonicity guessed from Poisson's ratio. In our test on 51 measured crystals, with r²SCAN's elastic constants, Slack's was typically off by a factor of 2.6, either way. The ground state's own program gives the stresses. Our own scripts fit the elastic constants to them, and apply the published formulas."}, "values": {"longitudinal_sound_speed_of_a_polycrystal_in_km/s": 5.9, "shear_sound_speed_of_a_polycrystal_in_km/s": 2.92, "Debye_mean_of_the_sound_speeds_in_km/s": 3.21, "highest_sound_speed_in_any_direction_in_km/s": 6.62, "lowest_sound_speed_in_any_direction_in_km/s": 1.77, "acoustic_impedance_of_a_polycrystal_in_MRayl": 26.3, "Debye_temperature_from_the_elastic_constants_in_K": 417, "least_lattice_thermal_conductivity_at_300_K_by_Cahill's_model_in_W/(m_K)": 1.07, "lattice_thermal_conductivity_at_300_K_by_Slack's_formula_in_W/(m_K)": 4.0}, "structure": {"cell": {"a": 4.774, "c": 3.164}, "sites": [["Ni", "2a", 0, 0, 0], ["F", "4f", 0.3033, 0.3033, 0]], "relaxed_in": "vdW-DF2", "starting_structure": "a measured one from the Crystallography Open Database"}, "notes_on_the_results": {"notes": ["Sound, from the elastic constants by VASP's vdW-DF2: in a polycrystal 5.90 km/s lengthwise and 2.92 in shear, from a bulk modulus of 104 GPa, a shear modulus of 38.1 GPa and a density of 4.45 g/cm³. Its acoustic impedance is 26.3 MRayl.", "The three waves' speeds in km/s are 5.30, 4.33 and 2.91 along a; 6.54, 2.91 and 2.91 along c. Over all directions they range from 1.77 to 6.62.", "Debye temperature: 417 K, from a mean speed of 3.21 km/s, which is over the single crystal's directions and weights the slowest waves most.", "Cahill's model gives 1.07 W/(m K) at 300 K for the conductivity that its lattice would have as a glass, which is roughly the least that it could have.", "Slack's formula gives 4 W/(m K) at 300 K, for 6 atoms in the primitive cell and a Grüneisen parameter of 2.03, which is only guessed from Poisson's ratio, 0.34. No scattering of phonons was calculated."]}, "run_times": {"this_calculation": ["The learned potential PET-OMat, finite-difference Hessian to precondition DFT's relaxation, 5 runs (6 atoms): 8 to 10 s each on 4 vCPUs (AMD EPYC), summing to 46 s.", "VASP, vdW-DF2 relaxation in a fixed cell for the elastic constants, 5 runs (6 atoms, 250 k-points, spin-polarised): from 70 s (2 steps) to 7.1 min (5 steps) on 16 vCPUs, summing to 17 min.", "Together these used 4.6 vCPU-hours."]}}